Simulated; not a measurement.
{"property": "capture of carriers at a defect's level", "host": "diamond", "formula": "C", "space_group": "Fd-3m", "defect": "Ni on a site of C", "symbol": "Ni_C", "level": "(+1/0)", "series": ["Capture at the levels of Ni_C in diamond", "Capture at the (+1/0) level of Ni_C in diamond, alone and with a neighbouring defect", "Capture at the (+1/0) level of defects on a site of C in diamond", "Capture at the (+1/0) level of Ni on a group-IV site, in several hosts"], "method": "Every value is calculated by DFT, and not measured, in our plane-wave PAW DFT code. Each is under its method's name: the screened hybrid HSE06; DD-r²SCAN, which is r²SCAN with a share of 1/ε∞ = 0.173 of unscreened exact exchange; the middle-range hybrid HISS; or plain r²SCAN, whose gap is too narrow. The cell has 216 sites, on r²SCAN's lattice, with a shifted 2×2×2 k-mesh and smooth cutoffs centred on 390 eV (HSE06 and HISS) and 480 eV (DD-r²SCAN and r²SCAN). Each charge's start came from a search of many sites, shapes and spins in r²SCAN and HSE06. HSE06 relaxed those starts. To find two states that a downhill path joins, one charge's structure is then given the other charge and relaxed. Each method relaxed both states at those spins, and followed each along the line through the minima, with closed shells kept unpolarised. Lower electronic states were searched for at both minima's structures, and not at the other points. The points take a looser SCF tolerance than the default, which moved a test's energy by under 0.2 meV. Where the carrier leaves its orbital on the defect, the difference of the two curves is extended as a straight line. Levels have Kumagai and Oba's correction (Phys. Rev. B 89, 195205), and count from that method's own band edges. Cross-sections follow Alkauskas, Yan and Van de Walle (Phys. Rev. B 90, 075202), on each method's anharmonic curves. All take HSE06's electron–phonon coupling with the bands within 26 meV of the edge, uncorrected for the cell's charge, and a point charge's Sommerfeld factor at HSE06's harmonic mean mass. That analysis is by our own code. There is no spin–orbit coupling, dispersion term, vibrational entropy or narrowing of the gap by vibrations.", "lab_check": {"result": "This kind missed most of the marks that were set before it was compared with measurements. Only its levels passed. The figures are HSE06's, mostly for Si, Ge and GaN, and no gate oxide or silicon nitride was checked.", "levels": "Passed in HSE06 and DD-r²SCAN, and missed in the other two. 55 of 57 were found, and missed by 0.13 eV on average (10% of the gap), and by up to 0.67. DD-r²SCAN's missed by 0.13, HISS's by 0.18 and r²SCAN's by 0.28. Differences within a host missed by 0.14 eV, which is 90% of their mean size, though those over 0.2 eV had the right sign in 93% of pairs. The only three in oxides (Ga₂O₃ and ZnO) were all about 0.4 eV too shallow (34 to 71% of their depth). HSE06's gaps of GaN and AlN are 8% too narrow, and the other hybrids' 5 to 16% too wide. Oxides' gaps may be further off.", "relaxation_energies": "Missed. 20 were too large by 0.17 eV on average (53% of the measured mean), as an offset and not a factor, and the other hybrids' were larger still. In GaN about 0.07 eV of that comes from how the measured ones are defined. Changes within a host were good to 28%, and those over 0.1 eV had the right sign in 96% of pairs. Ten phonon energies were 37% too low, largely as they leave out the ions beyond the cell.", "light": "Missed. All 16 energies were too low, by 0.45 eV on average (17%; DD-r²SCAN's missed by 12% and HISS's by 11%) and by up to 1.3 in ZnO, though changes over 0.2 eV within a host all had the right sign. Ten widths in GaN were within 11% on average, but their order was unreliable.", "cross_sections": "Missed badly. 30 of 44 got a value. The 16 that release under three times their relaxation energy were off by a median factor of 10, and by up to 10⁵. The other 14 were off by a median factor of about 6,000, and by up to 10¹⁰ or more, nearly all too low, as were all 7 at attractive centres.", "barriers": "Missed. The cross-sections' own had a value for only 11, which missed by 0.02 eV on average, or as much as their size. Of the 16 classical barriers on the curves, 8 were under 0.1 eV, and the rest were 0.12 to 2.3 eV. So a high barrier or a small cross-section here doesn't show that the real capture is slow."}, "known_error": "A random sample, of 69 levels of 25 defects, was repeated in HSE06 in a cell about twice as large, at one k-point. In gaps over 2 eV the levels moved by 0.3% of the gap on average, the relaxation energies by 1.5% of their mean and the barriers by 5% of theirs. In narrower gaps those were 1.3%, 7% and 27%, the last mostly in a few cases. Cross-sections typically moved under twofold, but at worst by over 10⁵ (in Ge). By the later, fuller set of those repeats, about one in nine distances between the minima, and one in seven Huang–Rhys factors, moved by 10% or more. Searching 26 crossings in all coordinates changed their barriers by about 20% of their mean, and lowered 5 by over 0.1 eV. In a small cell, VASP's HSE06 repeated 172 sums of the two relaxation energies to 0.3% of their mean in the wider gaps, and to 0.5% in the narrower. In one more it ended in another electronic state, and was 55% higher. A barrier that rests on an extended curve is rough. Searching 47 defects again, with three times the random moves, found a state that was over 0.1 eV lower at 5 of their 154 stable charges (3%), all in oxides.", "definitions": "Q is the mass-weighted distance along the straight line from the higher charge's minimum (x = 0) to the lower's (x = 1). A charge's relaxation energy is its energy at the other's structure above its own minimum. Its phonon energy is from the cell's curvature along Q about that minimum, and its Huang–Rhys factor counts the phonons in its relaxation. A barrier on the curves is the least classical energy at which the two states meet, with the carrier at its band's edge. Tunnelling or a crossing off the line can make a real activation energy far lower, and a repulsive centre's field adds to it. Marcus's is (released − λ)²/4λ, for the mean relaxation energy λ, where the two are within twofold. A capture is inverted if it releases more than the final charge's relaxation energy. Light's energies are vertical ones, between the level and that band's edge. They're given where they lie in the gap and both charges keep the carrier on the defect, and don't show that it glows. A width is at half height, for a Gaussian. It takes one vibration along the line for all those in the cell, and so is narrower than they would give wherever soft and stiff ones both take part. A cross-section is for direct capture by many phonons alone, into one final structure, and is the coefficient over √(3kT/m), with the density-of-states mass. It leaves out capture through excited or hydrogen-like states, other vibrations, Auger capture and light, so a real one can be far larger. The carrier is taken to be in its band, though many oxides trap holes by themselves. A host's atom between the sites, with an empty site beside it, has sometimes just swung aside by about 1 Å, with its bonds whole. A small v is a vacancy.", "notes_with_values_in_HSE06_unless_they_name_another_method": ["Some of these results are doubtful; see the notes after them."], "band_gap_eV": {"HSE06": 5.29, "DD-r²SCAN": 5.59, "HISS": 6.02, "r²SCAN": 4.36}, "level_above_valence_band_eV": {"HSE06": 1.39, "DD-r²SCAN": 1.49, "HISS": 1.55, "r²SCAN": 1.11}, "distance_between_the_minima_u½Å": {"HSE06": 0.9, "DD-r²SCAN": 0.88, "HISS": 0.94, "r²SCAN": 0.81}, "longest_move_of_an_atom_Å": {"HSE06": 0.09, "DD-r²SCAN": 0.09, "HISS": 0.1, "r²SCAN": 0.08}, "states": [{"charge": 1, "net_spin_μB": 1, "structure_in_HSE06": "One Ni lies on a 4-fold site of C, with 4 C at 1.75 to 1.78 Å.", "relaxation_energy_eV": {"HSE06": 0.21, "DD-r²SCAN": 0.21, "HISS": 0.23, "r²SCAN": 0.19}, "phonon_energy_meV": {"HSE06": 47, "DD-r²SCAN": 48, "HISS": 47, "r²SCAN": 49}, "Huang_Rhys_factor": {"HSE06": 4.5, "DD-r²SCAN": 4.4, "HISS": 4.9, "r²SCAN": 3.8}}, {"charge": 0, "net_spin_μB": 2, "structure_in_HSE06": "One Ni lies on a 4-fold site of C, with 4 C at 1.76 to 1.77 Å.", "relaxation_energy_eV": {"HSE06": 0.21, "DD-r²SCAN": 0.22, "HISS": 0.24, "r²SCAN": 0.18}, "phonon_energy_meV": {"HSE06": 48, "DD-r²SCAN": 49, "HISS": 48, "r²SCAN": 50}, "Huang_Rhys_factor": {"HSE06": 4.3, "DD-r²SCAN": 4.4, "HISS": 4.9, "r²SCAN": 3.7}}], "electron_capture": {"reaction": "Ni_C(+1) + e⁻ → Ni_C(0)", "centre": "attractive", "energy_released_eV": {"HSE06": 3.91, "DD-r²SCAN": 4.1, "HISS": 4.47, "r²SCAN": 3.25}, "barrier_rests_on_an_extended_curve_in": "HSE06, DD-r²SCAN, HISS and r²SCAN", "barrier_on_the_curves_eV": {"HSE06": "over 2.5", "DD-r²SCAN": "over 2.5", "HISS": "over 2.5", "r²SCAN": "over 2.5"}, "Marcus's_barrier_eV": {"HSE06": "over 2.5", "DD-r²SCAN": "over 2.5", "HISS": "over 2.5", "r²SCAN": "over 2.5"}, "emitted_light_eV": {"HSE06": 3.7, "DD-r²SCAN": 3.88, "HISS": 4.23, "r²SCAN": 3.07}, "its_width_at_0_K_eV": {"DD-r²SCAN": 0.22, "HISS": 0.22}, "absorbed_light_that_frees_the_carrier_eV": {"HSE06": 4.12, "DD-r²SCAN": 4.31, "HISS": 4.69, "r²SCAN": 3.43}, "doubts_on_the_cross_section": "In HSE06 the capture releases over three times its relaxation energy, where one vibration gives far too little, and other routes usually take over. The coupling is that of one of several orbitals of nearly the same energy, so the carrier's own may differ. An attractive centre often captures much faster through its hydrogen-like states.", "direct_multiphonon_cross_section_at_300_K_cm²": {"HSE06": "under 1e-24", "DD-r²SCAN": "under 1e-24", "HISS": "under 1e-24", "r²SCAN": "under 1e-24"}, "in_HSE06": {"coupling_eV_per_u½Å": 0.04, "coupling_taken_at": "Ni_C(0)", "Sommerfeld_factor_at_300_K": 17.0}}, "hole_capture": {"reaction": "Ni_C(0) + h⁺ → Ni_C(+1)", "centre": "neutral", "energy_released_eV": {"HSE06": 1.39, "DD-r²SCAN": 1.49, "HISS": 1.55, "r²SCAN": 1.11}, "barrier_rests_on_an_extended_curve_in": "HSE06, DD-r²SCAN, HISS and r²SCAN", "Marcus's_barrier_eV": {"HSE06": 1.64, "DD-r²SCAN": 1.9, "HISS": 1.88, "r²SCAN": 1.17}, "emitted_light_eV": {"HSE06": 1.18, "DD-r²SCAN": 1.28, "HISS": 1.33, "r²SCAN": 0.93}, "its_width_at_0_K_eV": {"HSE06": 0.23, "DD-r²SCAN": 0.23, "HISS": 0.23, "r²SCAN": 0.22}, "absorbed_light_that_frees_the_carrier_eV": {"HSE06": 1.6, "DD-r²SCAN": 1.7, "HISS": 1.79, "r²SCAN": 1.29}, "doubts_on_the_cross_section": "In HSE06 the capture releases over three times its relaxation energy, where one vibration gives far too little, and other routes usually take over. The coupling was taken at a minimum beyond the stretch over which the curves follow one orbital, so it may be another orbital's.", "direct_multiphonon_cross_section_at_300_K_cm²": {"HSE06": "under 1e-24", "DD-r²SCAN": "under 1e-24", "HISS": "under 1e-24", "r²SCAN": 4e-23}, "in_HSE06": {"coupling_eV_per_u½Å": 0.039, "coupling_taken_at": "Ni_C(+1)", "Sommerfeld_factor_at_300_K": 1.0}}, "agreement_between_methods": {"the_level_lies": {"in the gap's lower half": "HSE06, DD-r²SCAN, HISS and r²SCAN"}, "the_lower_barrier_on_the_curves_is": {"the hole's": "HSE06, DD-r²SCAN, HISS and r²SCAN"}, "the_electron's_capture_is": {"inverted": "HSE06, DD-r²SCAN, HISS and r²SCAN"}, "the_hole's_capture_is": {"inverted": "HSE06, DD-r²SCAN, HISS and r²SCAN"}, "range_of_λ_among_the_hybrids_as_percent_of_its_mean": 10}, "atoms_in_HSE06": {"orbital_that_takes_the_carrier": "By Löwdin's projections at x = 0.5 and one k-point, which can make like atoms differ, it has 31% on C4 (mostly p), 27% on Ni1 (mostly d), 9% on C2 (mostly p) and 8% on C1 (mostly p), and 3% on the half of the atoms that is furthest from the defect.", "bonds_and_near_distances_that_change_most_Å_from_+1_to_0": ["C6–C1 1.516 → 1.490", "C5–C2 1.516 → 1.490", "C10–C8 1.548 → 1.527", "C9–C11 1.548 → 1.527", "C4–Ni1 1.777 → 1.758", "C7–C1 1.472 → 1.490"], "columns": "atom | place at x = 0, in Å from the defect's middle | move to x = 1, in Å | moments at x = 0 and 1, in μB", "nearest_atoms": ["Ni1 | 0.00 0.00 0.00 | -0.05 -0.06 0.05 | 0.31 0.83", "C1 | -1.06 0.88 -1.06 | 0.05 0.02 0.00 | 0.18 0.20", "C2 | 1.06 0.89 1.06 | 0.00 0.02 -0.05 | 0.18 0.20", "C3 | 0.98 -1.11 -0.98 | -0.01 0.03 0.01 | 0.00 -0.02", "C4 | -0.98 -1.11 0.98 | -0.03 -0.06 0.03 | 0.00 0.20", "C5 | 1.81 1.68 0.01 | 0.01 0.02 0.00 | 0.01 0.03", "C6 | -0.01 1.68 -1.81 | 0.00 0.02 -0.01 | 0.01 0.03", "C7 | -1.83 -0.11 -1.83 | 0.02 0.01 0.01 | 0.03 0.03", "C8 | 0.00 -1.91 1.79 | -0.02 -0.03 0.02 | 0.01 0.03", "C9 | -1.80 -1.91 0.00 | -0.02 -0.03 0.02 | 0.01 0.03", "C10 | -0.89 -2.80 2.69 | 0.00 -0.02 0.01 | 0.00 0.02", "C11 | -2.69 -2.80 0.89 | -0.01 -0.02 0.00 | 0.00 0.02"]}, "curves_in_HSE06": {"columns": "x | Q in u½Å | the cell's energy in eV above its own minimum, of Ni_C(+1) | of Ni_C(0). Brackets mark a point that the curve leaves out, as one charge's electrons are changing their state there or before it, and a dash one that wasn't obtained.", "points": ["-3.49 | -3.13 | 2.595 | –", "-2.54 | -2.28 | 1.394 | –", "-1.67 | -1.49 | 0.600 | –", "-0.81 | -0.73 | 0.142 | (0.355)", "0.00 | 0.00 | 0.000 | (0.211)", "0.25 | 0.22 | 0.013 | 0.124", "0.50 | 0.45 | 0.053 | 0.056", "0.75 | 0.67 | 0.119 | 0.014", "1.00 | 0.90 | 0.211 | 0.000", "1.79 | 1.60 | (0.220) | 0.143", "2.61 | 2.34 | – | 0.605", "3.45 | 3.09 | – | 1.405", "4.31 | 3.86 | – | 2.605"]}, "host_crystal": {"primitive_cell_Å": ["0.0000 1.7799 -1.7799", "-1.7799 -1.7799 0.0000", "0.0000 1.7799 1.7799"], "supercell_matrix": [[-3, 0, 3], [-3, 0, -3], [-3, -6, -3]], "nearest_image_Å": 10.7, "means_over_directions_in_r²SCAN": {"optical_permittivity": 5.78, "static_permittivity": 5.78}, "masses_of_one_band_and_valley_in_HSE06": {"electron": {"density_of_states": 0.48, "harmonic_mean": 0.37}, "hole": {"density_of_states": 0.61, "harmonic_mean": 0.33}}}, "notes_on_the_results": {"notes_with_values_in_HSE06_unless_they_name_another_method": ["In the search for starts Ni_C(0) had another spin within 0.1 eV, so its spin is undecided.", "In HSE06 and r²SCAN the carrier changes its orbital on the defect between the minima. The curves keep to one orbital, so barriers beyond that change are less sure."]}, "run_times": ["HSE06 relaxation and search for lower electronic states in our DFT code, 3 runs (216 atoms): 27 to 34 s each on one H200.", "HSE06 in our DFT code: both charges' relaxations, the points of both curves, and the searches for lower electronic states (216 atoms): 293 s on one H200.", "HSE06 relaxation of the perfect supercell, and band edges in the primitive cell, in our DFT code (216 atoms): 9 s on one H200.", "HSE06 electron–phonon couplings with the band edges in our DFT code (216 atoms): 127 s on one H200.", "DD-r²SCAN in our DFT code: both charges' relaxations, the points of both curves, and the searches for lower electronic states (216 atoms): 381 s on one H200.", "DD-r²SCAN relaxation of the perfect supercell, and band edges in the primitive cell, in our DFT code (216 atoms): 12 s on one H200.", "HISS in our DFT code: both charges' relaxations, the points of both curves, and the searches for lower electronic states (216 atoms): 314 s on one H200.", "HISS relaxation of the perfect supercell, and band edges in the primitive cell, in our DFT code (216 atoms): 27 s on one H200.", "r²SCAN in our DFT code: both charges' relaxations, the points of both curves, and the searches for lower electronic states (216 atoms): 1,170 s on 32 vCPUs (AMD EPYC).", "r²SCAN relaxation of the perfect supercell, and band edges in the primitive cell, in our DFT code (216 atoms): 27 s on 32 vCPUs (Intel Xeon)."]}